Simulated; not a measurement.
{"formula": "La2NiIr3As4", "space_group": "P-4m2", "property": "relaxed structure and formation energy", "method": {"name": "r²SCAN", "program": "dft", "known_error": "On magnetic metals in our tests, it missed measured formation enthalpies by 0.08 eV per atom and volumes by 2% on average. Its competing phases and elements may have used any of our builds. Put on one zero, their energies agreed within 0.13 meV per atom in nine of ten, but about one magnetic run in fifty ended in another state."}, "notes": ["A learned potential took the relaxation's first steps, and DFT finished it. No distortion of lower symmetry was looked for, except any that an order of spins or orbitals brings, so the crystal may be unstable against one.", "The values with spin–orbit coupling rest on a further run, with no atom moved and the spins started along c. All the others leave it out.", "The hull is built from a list of measured and predicted phases of these elements, in the same method. Most of those were relaxed by a learned potential and then loosely by DFT, which in a few left the potential's cell as it was.", "In our tests the cohesive energies of 22 transition metals missed by 0.4 eV per atom on average, and a compound carries its elements' errors in proportion.", "The states at the Fermi level are averaged over about 0.1 eV.", "A label such as Ir1 counts that element's sites, in the structure's order.", "The formation energy is relative to double hcp La, ferromagnetic fcc Ni, fcc Ir and black As (not its usual form).", "Our list of phases has no other structure of this formula, so none was compared.", "r²SCAN can give a metal moments that are too large, or that the real one lacks, and can choose the wrong order."], "caution": "Some of these results are doubtful; see the notes after them.", "structure": {"cell": {"a": 4.348, "c": 9.827}, "sites": [["La", "2g", 0, 0.5, 0.2508], ["Ni", "1a", 0, 0, 0], ["Ir", "1b", 0.5, 0.5, 0], ["Ir", "2g", 0, 0.5, 0.6157], ["As", "1c", 0.5, 0.5, 0.5], ["As", "1d", 0, 0, 0.5], ["As", "2g", 0, 0.5, 0.8683]], "relaxed_in": "r²SCAN", "before_relaxation": {"source": "a calculated one from the Alexandria database", "space_group": "P-4m2", "cell": {"a": 4.378, "c": 9.836}, "sites": [["La", "2g", 0, 0.5, 0.249], ["Ni", "1a", 0, 0, 0], ["Ir", "1b", 0.5, 0.5, 0], ["Ir", "2g", 0, 0.5, 0.619], ["As", "1c", 0.5, 0.5, 0.5], ["As", "1d", 0, 0, 0.5], ["As", "2g", 0, 0.5, 0.8712]]}}, "values": {"formation_energy_eV_per_atom": -0.882, "energy_above_hull_meV_per_atom": 26, "cohesive_energy_eV_per_atom": 5.42, "band_gap_eV": 0.0, "states_at_fermi_level_per_eV_per_atom": 0.49, "unenhanced_sommerfeld_coefficient_mJ_per_K2_per_mol_of_atoms": 1.15, "density_g_per_cm3": 10.84, "volume_Å3_per_atom": 18.58, "magnetic_order": "antiferromagnetic", "kind_of_order_is_decided_in_this_method": false, "net_moment_μB_per_formula_unit": 0.0, "formation_energy_with_spin_orbit_eV_per_atom": -0.873, "band_gap_with_spin_orbit_eV": 0.0, "states_at_fermi_level_with_spin_orbit_per_eV_per_atom": 0.53, "dimensions_of_bonding": 3, "is_polar": false, "nearest_neighbours_Å": {"Ir–As": 2.45, "Ni–As": 2.53, "La–As": 3.27}, "neighbours": {"La": "8 As (4 at 3.27 and 4 at 3.29 Å), 2 Ni at 3.29 Å and 7 Ir (2 at 3.29, 4 at 3.34 and 1 at 3.59 Å) [1 more As at 3.76 Å]", "Ni": "4 As at 2.53 Å, 4 Ir at 3.07 Å and 4 La at 3.29 Å [NiAs₄ tetrahedron, angles 105 to 118°]", "Ir1": "4 As at 2.53 Å, 4 Ni at 3.07 Å and 4 La at 3.29 Å [IrAs₄ tetrahedron, angles 105 to 118°]", "Ir2": "5 As (4 at 2.45 and 1 at 2.48 Å) and 5 La (4 at 3.34 and 1 at 3.59 Å) [distorted IrAs₅ square pyramid]", "As1 and As2": "4 Ir at 2.45 Å and 4 La at 3.27 Å", "As3": "3 Ir (1 at 2.48 and 2 at 2.53 Å), 2 Ni at 2.53 Å and 4 La at 3.29 Å"}, "shortest_distances_of_other_pairs_Å": {"Ir–Ir": 3.82}, "lowest_mixture_of_other_formulas": [{"formula": "LaAs", "space_group": "Fm-3m", "share_of_atoms": 0.36, "formation_energy_eV_per_atom": -1.838, "structure_is_from": "the Materials Project"}, {"formula": "IrAs2", "space_group": "P2_1/c", "share_of_atoms": 0.24, "formation_energy_eV_per_atom": -0.555, "structure_is_from": "the Materials Project"}, {"formula": "Ir", "share_of_atoms": 0.22}, {"formula": "LaNi5As3", "space_group": "Cmcm", "share_of_atoms": 0.18, "formation_energy_eV_per_atom": -0.63, "structure_is_by_analogy": true}], "energy_above_that_mixture_meV_per_atom": 26}, "notes_on_the_results": {"notes": ["Through its 8 As, La shares faces with 4 La and 5 Ir, edges with 4 La, 2 Ni and 2 Ir, and corners with 4 La, 4 Ni and 8 Ir. Through its 4 As, Ni shares edges with 4 La and 4 Ir, and corners with 8 La, 4 Ni (Ni–As–Ni 118°) and 4 Ir. Through its 4 As, Ir1 shares edges with 4 La and 4 Ni, and corners with 8 La and 8 Ir (Ir–As–Ir 118 to 121°). Through its 5 As, Ir2 shares faces with 5 La, edges with 4 Ir, and corners with 4 La, 2 Ni and 6 Ir (Ir–As–Ir 121 to 125°).", "The LaNi₅As₃ in the mixture lies 20 meV per atom below a measured form, which is in space group Pnma (COD 7222508).", "The magnetic order is undecided, since the lowest states are too close to rank with confidence."]}, "run_times": {"relaxation_and_ground_state": ["The learned potential PET-OMat, first guess at the structure, which DFT may not use (10 atoms): 8 s on 4 vCPUs (Intel Xeon).", "r²SCAN single point, 8 runs (10 atoms): from 15 s (192 k-points, light settings) to 32 s (200 k-points, spin-polarised, light settings) on 4 vCPUs (AMD EPYC), summing to 3.5 min.", "r²SCAN single point, 12 runs (spin-polarised): from 19 s (20 atoms, 98 k-points, light settings) to 88 s (40 atoms, 64 k-points, light settings) on 16 vCPUs, summing to 8.4 min.", "r²SCAN relaxation, 6 runs: from 20 s (10 atoms, 512 k-points, 4 steps) to 1.8 min (20 atoms, 108 k-points, spin-polarised, 5 steps) on 16 vCPUs (AMD EPYC), summing to 6.0 min.", "r²SCAN relaxation (10 atoms, 196 k-points, 5 steps): 37 s on 4 vCPUs (AMD EPYC).", "r²SCAN single point with band energies (20 atoms, 256 k-points, bands at 77 k-points, spin-polarised): 88 s on 16 vCPUs (AMD EPYC).", "r²SCAN single point with density of states (20 atoms, 50 k-points, 400-point k-mesh for the density of states, spin-polarised): 34 s on 16 vCPUs (AMD EPYC).", "r²SCAN+SOC single point with density of states (20 atoms, 50 k-points, 400-point k-mesh for the density of states): 1.7 min on 16 vCPUs (AMD EPYC).", "Together these used 5.1 vCPU-hours."]}}